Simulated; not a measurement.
{"formula": "PrCoIn5", "space_group": "P4/mmm", "property": "magnetic ground state among collinear orders", "method": {"name": "r²SCAN", "program": "our DFT code", "known_error": "On metals of V to Ni other than oxides and halides in our tests, it told rightly whether a magnet has a net moment or is an antiferromagnet in 82 of 96, made strong magnets' net moments 14% too large on average, and gave moments to 13 of 22 that have no magnetic order. Its competing phases and elements may have used one too. Put on one zero, their energies agreed within 0.13 meV per atom in nine of ten, but about one magnetic run in fifty ended in another state."}, "notes": ["The moments are spins alone, and a site's is that within a sphere whose radius is about 0.4 of its atom's shortest bond.", "Pr is calculated as trivalent, with its 4f electrons held in the core, so their moment and levels are left out. Its PAW file is pslibrary's, regenerated with an added f projector that was set by agreement with VASP.", "r²SCAN puts the magnetic metals Cr, Fe and Co too low in energy beside many of their compounds, so one that has been made can seem unstable, most of all where that element is among its competing phases."], "caution": "Some of these results are doubtful; see the notes after them.", "values": {"magnetic_order_without_4f_moments": "antiferromagnetic", "kind_of_order_is_decided_in_this_method": false, "net_moment_without_4f_moments_μB_per_formula_unit": 0.0, "site_moments_without_4f_moments_μB": {"Co": [0.44, -0.44]}, "list_of_orders": [{"order": "spins opposed in all of the Co–Co pairs at 4.60 Å and half at 7.59 Å", "energy_meV_per_magnetic_atom": -0.6}, {"order": "the ground state's order (spins opposed in all of the Co–Co pairs at 4.60 Å and none at 7.59 Å)", "energy_meV_per_magnetic_atom": -0.4}, {"order": "spins opposed in all of the Co–Co pairs at 4.60 Å and all at 7.59 Å", "energy_meV_per_magnetic_atom": -0.3}, {"order": "no moments", "energy_meV_per_magnetic_atom": 0}]}, "structure": {"cell": {"a": 4.597, "c": 7.59}, "sites": [["Pr", "1a", 0, 0, 0], ["Co", "1b", 0, 0, 0.5], ["In", "1c", 0.5, 0.5, 0], ["In", "4i", 0, 0.5, 0.3122]], "relaxed_in": "r²SCAN", "starting_structure": "a calculated one from the Materials Project"}, "ground_state": {"method": "r²SCAN", "program": "our DFT code", "energy_above_hull_meV_per_atom": 7}, "notes_on_the_results": {"notes": ["By their coarse meshes of k-points, the list's energies can be several meV off.", "The magnetic order is undecided, since the lowest states are too close to rank with confidence. The values are for one of them. Spins are opposed in all of the Co–Co pairs at 4.60 Å and in none at 6.50 Å. The spins form alternating (110) layers, 3.3 Å apart. Only some starts reach its moments, and DFT often gives such a metal moments that the real one lacks, so this one's may not be real.", "This is the lowest state found from nine collinear starts. The list's distances and energies, per Co, are from rougher runs with fewer k-points, on the structure relaxed from parallel spins. With the full k-points, and relaxed only where that promised a gain, this state lies 0.8 meV per Co below the state without moments. Relaxing this order promised next to no gain, so its structure is the one to which the parallel start relaxed. The order that is lowest in the list ends 0.1 meV per Co above this one."]}}